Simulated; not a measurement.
{"film": "amorphous In–Ga–Zn oxide (In:Ga:Zn = 4:1:1)", "defect": "a doubly ionised oxygen vacancy", "series": "Oxygen vacancies in whole cells of amorphous In–Ga–Zn oxides, from film to film", "method": "Plane-wave PAW DFT in our DFT code, at the one k-point (¼, ¼, ¼) and at the film's own fixed lattice. r²SCAN found the structures, with the middle of a smooth cutoff at 330 eV in the searches and then at 540 eV. HSE06, DD-PBE0 and HISS are single points at those structures, at 510 eV. DD-PBE0 has 1/ε∞ = 0.257 of exact exchange, by the film's calculated ε∞, and HISS is a double range-separated hybrid. An even number of electrons was relaxed without spin, and then tested for a lower magnetic state in r²SCAN, but not in the hybrids. \"HSE06, relaxed\" has each structure converged again in HSE06. The search alone was at the k-point (½, ½, ½). A site is named by the metals about its O in the perfect film. A vacancy's site is the O's place that is left over when all O are matched to those by the least movement. The vacancy was relaxed at every O, and again with each near O halfway into it. Further starts came from a learned potential, which relaxed nine hard shakes at every O, and annealed the 16 lowest sites for 16 ps at up to 900 K. The neutral vacancy was relaxed at every O and about the lowest ionised forms, with metals drawn together, but had no anneal of its own, which may raise the level. A neutral form counts only if it keeps its electrons, though one that gives them to the conduction band may lie lower. A minimum or a hop wasn't kept if its atoms that move over 0.5 Å (16 or more, for a neutral form) form a chain across the cell, and so join their own images. A glass can relax for good when it's disturbed. So at low or limiting minima the defect was undone and the film relaxed, and any gain of over 0.05 eV was added back there, and at each minimum that is nearer to that film than to the first. That test can miss a gain, so a low site may still owe some of its depth to one. It can also find a gain that a form hadn't taken, which puts that form too high. A vacancy's O was put back in its own place and in other holes, 24 of them for the lowest sites. A minimum's chain across the cell was counted from the first film. But once the search had ended, up to two refused minima of charge +2 were tested further, if they lay over 0.05 eV under the lowest and had no chain as counted from a film that had relaxed for good. Each was kept if it stayed that low after more tests for a gain, and also after allowing for its change against plain vacancies in a cell four times as large. A gain that those tests found was also added back at any kept minimum that is nearer to its film than to every earlier one. The table's energies are r²SCAN single points at 540 eV on the search's structures. An O's lowest minimum may also be one that the search for hops came upon, and the low sites were searched hardest. The cell's lowest were relaxed again at 540 eV. A linear fit of ours, of the hybrids' energies to interatomic distances, then picked any further minima of charge +2 that a hybrid might put under the lowest, and up to three of those were converged too. One was passed over if it lay in another relaxed film, or if its own or a neighbour's undoing showed a gain in r²SCAN, or by that fit one of over half its depth in a hybrid. No value is the fit's. A formation energy has the Fermi level at the same method's conduction edge, with the atoms at rest, counts O from ½O₂ and H from ½H₂, and has Kumagai and Oba's correction for a charge's images, as the mean over the cell's converged structures at that charge. The level is the Fermi level at which the lowest forms that were found at the two charges tie, wherever they lie in the cell. It's counted from that edge, so one in the gap is negative. Lengths, charges and harmonic wavenumbers are r²SCAN's. In, Ga and Zn count as bonded to O within 2.65, 2.35 and 2.5 Å, and to H within 2.45, 2.2 and 2.25. A bond to O is broken or made if it passes that by 0.15 Å on both sides.", "film's_making": "The film is modelled by 7 cubic, periodic and stoichiometric cells of 174 atoms, with no surface and no hydrogen of their own. A learned potential cooled each from a melt, at 10 K/ps from 1,900 to 700 K, at no pressure. 1 more of this film's cells was dropped for beginning to crystallise. r²SCAN relaxed the cells to zero pressure, though a cube keeps a shear stress of about 1 GPa, and aged them: it put a vacancy (neutral, and +2) or a proton at each O, or a hydride beside each metal atom, relaxed, undid that and relaxed again, and kept any form that was over 0.04 eV lower with no O–O or metal–metal bond. A wider search can still find lower ones. A sputtered or ALD film isn't made so, and its structure may differ.", "known_errors": "In six cells of different compositions, r²SCAN's search for the ionised vacancy went on with more starts at every O, about 65% more hops and a longer anneal at 1,000 K, which lowered the lowest site in two, by 0.05 and 0.15 eV (2 and 10% of the long-range barrier). None of those cells was of lowered density. A minimum that is nearer to several relaxed films than to the first takes the greatest of their gains, which may be too much. At the search's own sites every method takes r²SCAN's gain, which the lowest has in about a third of the cells. Some of a site's depth in a hybrid may be a gain of the film's that r²SCAN lacks. The remaining tests were of defects at single sites in such films. Forms in five compositions were relaxed again in cells eight times as large, in r²SCAN at the lower cutoff and with no new search. Some bare vacancies then gave their electrons to the band, and fell by 0.4 to 1.5 eV (30% of r²SCAN's gap or more), so the small cell can hold forms that a film wouldn't. They were all three neutral ones whose filled level lay within 0.3 eV of the conduction edge, three of 13 from there to 0.7, and seven of nine at +1 within 0.6, but none of 13 deeper forms. With electrons kept at the defect, 39 levels moved by 0.05 eV (root mean square; 4% of that gap), and 81 formation energies by 0.06, but 20 others, in which more than five atoms move over 0.5 Å, by 0.18 (15%). At the same structures, 16 r²SCAN levels differed in VASP by 0.04 eV, and 40 formation energies by 0.07 (root mean squares; 3 and 5% of the gap). From each method's conduction edge, 29 levels lay on average 0.57 eV higher in r²SCAN than in the RPA with G₀W₀'s edge, and 0.40 higher in HSE06 (19 and 14% of G₀W₀'s gap). DD-PBE0's and HISS's differed from the RPA's by 2 and 5% of it (root mean squares), though their gaps are 17% wider.", "lab_check": "We found no measured thermodynamic level or formation energy of this defect in an amorphous film, so those and their trends with composition are unchecked. In crystalline ZnO, each method makes the vacancy deep, with no stable +1 charge, as is observed. Its filled level's depth there was 32% (1.0 eV) less than its absorption peak's energy in HSE06, which misses our bar of 0.8 eV, and 9 to 11% less in DD-PBE0 and HISS. With no bar set, 53 neutral vacancies' filled levels in amorphous InGaZnO₄ were compared with the mean optical depths of states in two sorts of transistor, which were put down to vacancies only by comparison with DFT. On average HSE06's were 17 and 31% too shallow, DD-PBE0's 36 and 13% too deep, and HISS's within 15%. HSE06's gap of amorphous InGaZnO₄ is 21% under measured ones, and DD-PBE0's and HISS's are 8 to 9% over.", "cell": {"name": "cell 7", "atoms": "In48 Ga12 Zn12 O102", "side_Å": 13.24, "film's_density_g/cm³": 6.37, "defects_per_cm³": "4e+20"}, "table_in_r²SCAN": {"columns": "the O that was taken out and its metals; after a plain relaxation, the O whose place is vacant, the furthest move of an atom in Å and the energy; and the energy of the lowest minimum that was found with the first O's place vacant. Energies are in eV, over the table's lowest.", "rows": ["72 In4 72 0.9 1.02 1.02", "73 In3 73 0.8 2.00 1.90", "74 In2Zn2 74 0.7 0.66 0.33", "75 In3Zn 119 2.9 0.63 none", "76 In2Zn2 76 1.4 0.63 0.35", "77 In3Zn 137 2.7 0.01 0.70", "78 In2Ga 78 1.2 0.98 0.98", "79 In3 137 2.1 0.64 1.65", "80 In3Zn 80 0.7 1.16 1.16", "81 In4 81 0.6 2.20 2.20", "82 In2Ga2 82 1.0 1.74 1.74", "83 In2Zn 83 1.2 0.45 0.40", "84 In3 84 0.3 2.13 1.97", "85 In4 85 1.0 1.29 1.26", "86 In2Zn 86 1.1 1.04 0.78", "87 In2Zn 87 0.8 1.45 1.45", "88 In4 137 3.0 0.01 0.63", "89 InGaZn 89 1.3 1.98 1.98", "90 In3Zn 90 1.3 0.92 0.87", "91 In2GaZn 91 0.6 1.59 1.22", "92 In2Ga 92 1.2 2.54 2.54", "93 In3Ga 93 1.4 1.90 1.90", "94 In2GaZn 94 1.1 1.81 1.59", "96 In3 96 1.1 0.88 0.76", "97 In2Ga 97 0.6 2.18 2.18", "98 In3 98 1.6 0.91 0.80", "99 InZn3 99 0.7 1.72 1.61", "100 In3Zn 100 0.5 1.52 1.45", "101 InGa3 101 0.7 1.56 1.13", "102 InGaZn2 102 0.8 2.68 2.68", "103 In2Ga 103 0.7 1.40 1.40", "104 In2GaZn 104 0.4 1.32 1.24", "105 In2GaZn 121 2.4 0.56 2.29", "106 In3 106 0.7 1.57 1.55", "107 In3 107 1.4 0.83 0.83", "108 In4 108 0.6 2.40 1.43", "109 In2Ga 109 1.4 1.08 1.08", "110 In3 110 0.8 1.98 1.99", "111 Ga2Zn 111 0.7 3.42 1.71", "112 In4 112 0.8 1.90 1.90", "113 In3 112 2.6 1.90 none", "114 In3Zn 114 0.4 0.96 0.89", "115 In4 115 0.8 2.08 1.92", "116 In2GaZn 116 0.8 1.13 1.08", "117 In3 117 0.9 0.99 0.99", "118 In3 118 0.8 0.80 0.52", "119 In3 119 0.5 0.63 0.63", "120 In3Ga 120 0.9 3.02 3.02", "121 InGa2Zn 121 1.3 0.56 0.56", "122 In3 122 0.8 2.48 2.32", "123 In3 123 0.7 0.95 0.77", "124 In3Zn 124 0.3 1.58 0.87", "125 In4 125 0.9 2.08 1.72", "126 In2Ga 126 1.1 2.28 2.28", "127 InGaZn 127 1.0 1.80 1.80", "128 In2GaZn 128 1.0 1.26 1.26", "129 In4 83 2.9 0.44 1.62", "130 In4 130 1.0 2.33 2.33", "131 In3 131 0.6 1.55 1.49", "132 In4 132 1.4 1.87 1.84", "133 In2Ga 133 1.3 1.11 0.73", "134 In2Ga 134 0.8 0.93 0.58", "135 InGaZn 135 0.8 1.62 0.98", "136 In4 136 0.6 1.30 1.06", "137 In4 137 0.9 0.01 0.01", "138 In2Ga 138 1.3 1.28 0.72", "139 In4 139 0.5 1.49 1.24", "140 In3Ga 140 0.9 1.57 1.54", "141 In3Zn 141 1.0 0.70 0.69", "142 In2GaZn 142 1.2 2.95 2.95", "143 In2Ga 143 1.1 1.07 0.86", "144 InGaZn 144 1.3 1.37 1.33", "145 InGa3 145 1.4 1.67 1.62", "146 In3Zn 146 0.8 2.11 1.61", "147 InGaZn2 147 1.0 1.31 1.31", "148 InGaZn 148 1.4 1.89 1.89", "149 In4 76 2.9 0.63 1.51", "150 In2GaZn 150 1.2 2.08 2.08", "151 In2Zn 151 0.5 1.76 1.76", "152 In4 152 1.0 2.17 2.17", "153 InGaZn 153 1.2 1.73 1.73", "154 In2Ga 154 1.2 2.56 2.56", "155 In2GaZn 155 0.9 1.06 0.84", "156 In3 156 1.1 1.10 1.08", "158 In2Zn 158 1.1 1.46 1.46", "159 In4 159 0.9 0.04 0.00", "160 In2Zn 160 2.1 1.17 1.17", "161 In2Ga2 161 1.5 1.02 0.19", "162 In4 162 0.8 1.93 1.93", "163 In2GaZn 163 1.4 1.86 1.85", "165 In3Zn 165 0.8 1.18 1.18", "166 InZn2 166 1.0 1.30 0.90", "167 In4 167 0.5 1.55 1.24", "168 In3Ga 168 1.3 1.78 1.78", "169 In4 169 0.4 2.12 2.10", "170 In4 170 1.2 2.29 2.16", "171 InGaZn 171 1.7 1.99 1.84", "172 In2Ga 172 0.7 1.35 0.44", "173 In3Zn 173 0.9 2.55 2.00"], "after_a_plain_relaxation": {"mean_eV": 1.49, "standard_deviation_eV": 0.69, "mean_by_metals_eV": {"In3Zn": "1.21 at 11 sites", "In2Zn": "1.22 at 6 sites", "In3": "1.33 at 16 sites", "In4": "1.48 at 21 sites", "In2GaZn": "1.56 at 10 sites", "In2Ga": "1.63 at 13 sites", "InGaZn": "1.77 at 7 sites", "In3Ga": "2.07 at 4 sites"}}}, "O_whose_plain_relaxation_failed_or_spanned_the_cell": {"In3": 1, "In2GaZn": 1}, "cell's_gap_eV": {"r²SCAN": 1.05, "HSE06": 2.12, "DD-PBE0": 2.87, "HISS": 3.0, "HSE06, relaxed": 2.22}, "lowest_at_charge_+2": [{"site": "O 159 (In4)", "its_metals_in_the_perfect_film_(and_how_many_O_each_has)": "In at 2.12 Å (5 O), In at 2.14 Å (6 O), In at 2.15 Å (6 O), In at 2.28 Å (6 O)", "film's_change": {"furthest_move": "O by 1.49 Å", "move_over_0.5_Å": "8 O, 2 Zn and 3 In", "bonds_broken": "4 In–O, 2 Ga–O and 1 Zn–O", "bonds_made": "7 In–O and 1 Zn–O"}, "atoms_within_3.5_Å_xyz": "O -2.04 -0.53 -0.89; In 0.60 1.59 1.55; O 1.71 -0.40 1.53; O -0.91 2.19 -0.01; In -0.83 0.89 -2.05; In 2.32 -0.24 -0.54; O -0.79 0.14 2.28; O 1.26 0.55 -2.19; In -2.16 -1.06 1.14; O 2.18 1.89 0.20; O -0.49 -2.78 1.66; O 2.17 -2.46 -0.67; In 0.62 -1.40 3.05", "formation_energy_eV": {"r²SCAN": 1.51, "HSE06": 1.71, "DD-PBE0": 2.38, "HSE06, relaxed": 1.81}}, {"site": "O 137 (In4)", "its_metals_in_the_perfect_film_(and_how_many_O_each_has)": "In at 2.07 Å (6 O), In at 2.16 Å (6 O), In at 2.23 Å (6 O), In at 2.41 Å (6 O)", "film's_change": {"furthest_move": "O by 0.95 Å", "move_over_0.5_Å": "2 O and 1 Ga", "bonds_broken": "1 In–O", "bonds_made": "4 In–O and 1 Ga–O"}, "atoms_within_3.5_Å_xyz": "O 1.78 0.88 0.87; In -1.21 -1.30 1.33; In 2.04 -1.17 0.38; In -1.52 1.84 -0.43; O 1.91 -0.27 -1.49; O 0.38 2.03 -1.44; O -1.71 0.08 -1.86; O -2.54 0.24 0.69; O 0.47 -2.52 0.69; In 0.22 -0.16 -2.68; Ga 2.34 1.42 -0.87; O -0.60 -0.09 2.88; O -2.03 -2.55 -0.31; Zn -0.36 -3.28 -1.13", "formation_energy_eV": {"r²SCAN": 1.52, "HSE06": 1.64, "DD-PBE0": 2.34, "HISS": 2.81, "HSE06, relaxed": 1.73}}, {"site": "O 159 (In4)", "its_metals_in_the_perfect_film_(and_how_many_O_each_has)": "In at 2.12 Å (5 O), In at 2.14 Å (6 O), In at 2.15 Å (6 O), In at 2.28 Å (6 O)", "film's_change": {"furthest_move": "O by 0.88 Å", "move_over_0.5_Å": "5 O", "bonds_broken": "3 In–O", "bonds_made": "5 In–O"}, "atoms_within_3.5_Å_xyz": "O 1.64 -0.40 1.47; O -0.88 2.09 0.01; O -2.02 -0.54 -0.95; In 0.60 1.54 1.60; In -0.81 0.89 -2.08; In 2.32 -0.26 -0.58; In -1.87 -1.14 1.01; O 1.29 0.60 -2.18; O -0.81 -0.01 2.48; O 2.24 1.88 0.26; O -0.22 -2.81 1.52; O 2.21 -2.46 -0.72; In 0.72 -1.48 3.06", "formation_energy_eV": {"r²SCAN": 1.55, "HSE06": 1.82, "DD-PBE0": 2.51, "HISS": 3.06, "HSE06, relaxed": 1.91}}, {"site": "O 159 (In4)", "its_metals_in_the_perfect_film_(and_how_many_O_each_has)": "In at 2.12 Å (5 O), In at 2.14 Å (6 O), In at 2.15 Å (6 O), In at 2.28 Å (6 O)", "film's_change": {"furthest_move": "O by 1.57 Å", "move_over_0.5_Å": "15 O, 1 Ga, 3 In and 1 Zn", "bonds_broken": "6 In–O, 3 Ga–O and 3 Zn–O", "bonds_made": "9 In–O and 1 Ga–O"}, "atoms_within_3.5_Å_xyz": "In 0.66 1.51 1.46; O 1.69 -0.48 1.48; O -0.88 2.12 0.02; In -0.83 0.77 -2.01; O -2.17 -0.52 -0.89; In 2.38 -0.31 -0.59; O -0.80 0.21 2.34; O 1.27 0.45 -2.21; In -2.20 -1.04 1.18; O 2.27 1.77 0.15; O -0.78 -2.61 1.75; In 0.54 -1.43 3.00; O 2.31 -2.52 -0.70", "formation_energy_eV": {"r²SCAN": 1.59, "HSE06": 1.62, "DD-PBE0": 2.29, "HISS": 2.42, "HSE06, relaxed": 1.74}}], "lowest_at_charge_0,_from_222_starts": [{"site": "O 86 (In2Zn)", "trapped_electrons": {"of_the_highest_filled_level": "In with 3 O has 20% (and gains 0.57 e), In with 4 O has 17% (and gains 0.48 e)", "closest_of_those_metals": "In–In at 2.87 Å, against 3.39 in the perfect film"}, "film's_change": {"furthest_move": "Zn by 1.60 Å", "move_over_0.5_Å": "1 Zn and 2 O", "bonds_broken": "2 In–O", "bonds_made": "1 Zn–O"}, "formation_energy_eV": {"r²SCAN": 2.77}, "notes": ["Here or in a minimum beside it the film itself has relaxed for good, for which 0.28 eV, from the search, was added to every method's energy."]}, {"site": "O 107 (In3)", "trapped_electrons": {"of_the_highest_filled_level": "In with 3 O has 22% (and gains 0.71 e), In with 4 O has 13% (and gains 0.37 e)", "closest_of_those_metals": "In–In at 2.86 Å, against 3.49 in the perfect film"}, "film's_change": {"furthest_move": "In by 0.39 Å", "bonds_made": "1 Zn–O"}, "formation_energy_eV": {"r²SCAN": 2.82, "HSE06": 2.51, "DD-PBE0": 2.54, "HISS": 2.91, "HSE06, relaxed": 2.53}}], "level_(+2/0)_from_the_conduction_edge_eV": {"r²SCAN": 0.63, "HSE06": 0.41, "DD-PBE0": 0.09, "HISS": 0.17, "HSE06, relaxed": 0.36}, "methods_agree_on_its_sign": true, "notes": ["In the search, the defect was undone at 70 minima of charge +2, and gains of up to 0.46 eV were added back at 54 of all 492.", "Of the minima that the fit picked, 1 was passed over for a likely gain of the film's, which wasn't added back."], "run_times": ["rough r²SCAN relaxations of a search, in our DFT code, 91 runs (173 atoms): 154 to 697 s each on 8 vCPUs (AMD EPYC).", "relaxations with a learned potential, and not DFT, 2 runs (173 atoms): 106 to 112 s each on one shared H100.", "anneals by molecular dynamics, and relaxations with a learned potential, and not DFT, 2 runs (173 atoms): 348 to 349 s each on one shared H100.", "r²SCAN single points at the search's sites, with the search for lower states, in our DFT code, 7 runs (173 atoms): 59 to 117 s each on one H200.", "rough r²SCAN relaxations of a search, in our DFT code, 29 runs (173 to 174 atoms): 11 to 63 s each on one H200.", "r²SCAN relaxation and single point, in our DFT code, 12 runs (173 to 174 atoms): 13 to 21 s each on one H200.", "single points in HSE06, DD-PBE0, HISS, with the search for lower states, in our DFT code, 23 runs (173 to 174 atoms): 41 to 64 s each on one H200.", "HSE06 relaxation and single point, in our DFT code, 12 runs (173 to 174 atoms): 22 to 33 s each on one H200.", "single points in r²SCAN, HSE06, DD-PBE0, HISS, with the search for lower states, in our DFT code (174 atoms): 137 s on one H200.", "single points in HSE06, with the search for lower states, in our DFT code (174 atoms): 41 s on one H200.", "the whole cell's rough r²SCAN force constants, by finite differences, in our DFT code, 20 runs (173 atoms): 127 to 181 s each on one H200.", "r²SCAN saddle search and single point, in our DFT code, 11 runs (173 atoms): 14 to 21 s each on one H200.", "HSE06 saddle search and single point, in our DFT code, 11 runs (173 atoms): 30 to 48 s each on one H200.", "the molecule O₂ in each method, in our DFT code (2 atoms): 58 s on one H200.", "r²SCAN saddle search and single point, in our DFT code (173 atoms): 241 s on 8 vCPUs (AMD EPYC).", "single points in HSE06, DD-PBE0, HISS, with the search for lower states, in our DFT code (173 atoms): 45 s on one H100.", "HSE06 saddle search and single point, in our DFT code (173 atoms): 30 s on one H100.", "the whole cell's rough r²SCAN force constants, by finite differences, in our DFT code (173 atoms): 203 s on one H100."]}